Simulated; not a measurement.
{"formula": "Ba6Rh2Au", "space_group": "P-31m", "property": "electric field gradients and quadrupole couplings", "method": {"name": "r²SCAN", "program": "dft", "known_error": "In our tests on 74 crystals, 83 quadrupole couplings of various elements lay typically 10% from the measured ones, and within 25% four times in five, though small ones can be far off."}, "notes": ["The gradients are for atoms at rest. Vzz is the tensor's principal value of largest size. A coupling is the size of eQVzz/h, for the isotope's tabulated quadrupole moment Q (Stone, IAEA, INDC(NDS)-0833, 2021). The gradients are calculated with harder PAW data than usual, which can change the gradients at elements other than Au by about a tenth.", "Spin–orbit coupling is left out, which can move the gradients at and beside Au. In our tests it moved some heavy elements' by next to nothing, and Bi's in Bi₂Se₃ by over half."], "caution": "Some of these results are doubtful; see the notes after them.", "structure": {"cell": {"a": 7.743, "c": 7.547}, "sites": [["Ba", "6k", 0.3458, 0, 0.2274], ["Rh", "2c", "1/3", "2/3", 0], ["Au", "1b", 0, 0, 0.5]], "relaxed_in": "r²SCAN", "starting_structure": "a calculated one from the Alexandria database"}, "values": {"sites": {"Ba": {"Vzz_1e21_V_per_m2": -5.56, "asymmetry": 0.76, "isotope": "137Ba", "quadrupole_coupling_size_MHz": 31.7, "highest_NQR_line_MHz": 17.3}, "Rh": {"Vzz_1e21_V_per_m2": -1.63, "asymmetry": 0.0}}}, "ground_state": {"method": "r²SCAN", "program": "dft", "energy_above_hull_meV_per_atom": 13, "magnetic_order": "none"}, "notes_on_the_results": {"notes": ["By Löwdin's projections, Au's d orbitals hold 9.74 electrons, and dxy + dx²−y² − (dxz + dyz)/2 − dz² is +0.01, with z along the axis of Vzz. These counts move charge from anions to cations, so they compare only between sites with like neighbours, and to about 0.03 electron. A positive imbalance makes Vzz more positive, but uneven p orbitals, which aren't counted, often outweigh it.", "At Ba and Rh, a coarser mesh of k-points may change the gradient by up to a quarter, or by 0.04 × 10²¹ V/m² where it is small.", "The remaining notes are on the crystal's structure and ground state.", "No moments are counted, by the atomic spheres and the net moment, but the run that gives the ground state's energy is spin-polarised, which the real crystal may not be. Its spin density's absolute value adds up to 0.08 μB per atom. Other results here may be for a state without spin."]}, "run_times": {"this_property": ["r²SCAN single point with electric field gradients, 2 runs (9 atoms, 800 eV cutoff): 35 s (588 k-points) and 65 s (1,200 k-points) on 16 vCPUs (AMD EPYC).", "r²SCAN single point (9 atoms, 7×7×7 k-mesh, spin-polarised): 80 s on 16 vCPUs (AMD EPYC).", "Together these used 48 vCPU-minutes."]}}